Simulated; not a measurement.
{"formula": "Cd2Br3F", "space_group": "C2/m", "property": "orbital make-up of the electronic states", "method": {"name": "r²SCAN+rVV10, with Löwdin's projections of the states", "program": "our DFT code", "known_error": "In our tests on 61 crystals, our DFT code and VASP agreed within 0.05 eV on a centre and 1 point on a share nine times in ten, but another choice of orbitals often changes a share by 10 to 60% of itself, and typically moves a centre by 0.1 eV, or by 0.3 for an early metal's d and 0.7 for a metal's p."}, "notes": ["Our DFT code projects the states on free atoms' orbitals, made orthogonal by Löwdin's method, and our own script averages over energy, so counts and shares are approximate.", "A shell's centre is the mean energy of the middle 80% of its filled states, over all its element's atoms, and its marks are the means around their 10% and 90% points. Its count includes its share of the bonds, so a formally empty shell has one too.", "What a shell has below the lowest energy that is counted, as in the 2s bands of N, O and F, is left out, so its count can be short.", "In our tests against measurement (in arXiv:1505.05245 and arXiv:2007.11150), r²SCAN put the d states of Zn and Cd 1.6 to 3.2 eV too high.", "Energies are from the valence-band top, and states are counted down to −12 eV, or −17 for Cd 4d. A shell may have gaps between its marks, so its centre is a mean and needn't be a level. Weight in a distant band can pull a mark far out, and the centre too.", "The shares of the highest filled and the lowest empty state are means over any states that are degenerate with them. Those within 0.3 eV can differ, since a flatter band nearby can outweigh that state.", "These states are calculated without spin–orbit coupling, which would split Br 4p.", "The remaining notes are on the crystal's structure and ground state.", "The gap of a halide in r²SCAN+rVV10 is typically 25 to 35% too narrow, by our tests."], "caution": "Some of these results are doubtful; see the notes after them.", "structure": {"cell": {"a": 17.014, "b": 3.879, "c": 12.653, "beta": 126.3}, "sites": [["Cd", "4i", 0.2174, 0, 0.0981], ["Cd", "4i", 0.2752, 0, 0.6484], ["Br", "4i", 0.0993, 0, 0.1776], ["Br", "4i", 0.3582, 0, 0.5138], ["Br", "4i", 0.3769, 0, 0.0997], ["F", "4i", 0.2272, 0, 0.7792]], "relaxed_in": "r²SCAN+rVV10", "starting_structure": "a calculated one from the Alexandria database"}, "values": {"filled_shells": {"Cd 4d": {"electrons_per_atom": 10.0, "centre_eV": -6.84, "lower_mark_eV": -7.1, "upper_mark_eV": -6.2}, "Br 4p": {"electrons_per_atom": 5.6, "centre_eV": -1.43, "lower_mark_eV": -3.3, "upper_mark_eV": -0.4}, "F 2p": {"electrons_per_atom": 5.8, "centre_eV": -2.99, "lower_mark_eV": -4.9, "upper_mark_eV": -1.4}}, "shares_within_0.3_eV_of_the_valence_band_top_percent": {"Br 4p": 94, "Cd 4d": 4, "F 2p": 1, "the rest": 1}, "shares_within_0.3_eV_of_the_conduction_band_bottom_percent": {"Br 4p": 21, "F 2p": 1, "the rest": 78}, "shares_of_the_highest_filled_state_percent": {"Br 4p": 96, "Cd 4d": 3}, "shares_of_the_lowest_empty_state_percent": {"Br 4p": 20, "F 2p": 1, "the rest": 80}}, "ground_state": {"method": "r²SCAN+rVV10", "program": "our DFT code", "energy_above_hull_meV_per_atom": 49, "magnetic_order": "none"}, "notes_on_the_results": {"notes": ["The rest of the states lies in shells that aren't named, such as most elements' outer s, or in no orbital, as between the atoms. At the conduction-band bottom it is so large that the named shells are a poor description. Most metals' empty p shells aren't projected on, so their neighbours' counts and shares take in part of that weight."]}, "run_times": {"this_property": ["Our DFT code, r²SCAN+rVV10 single point with density of states (12 atoms, 7×7×7 k-mesh, 15×15×15 k-mesh for the density of states): 70 s on 16 vCPUs (AMD EPYC)."]}}